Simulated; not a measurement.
{"formula": "MgZnS2", "space_group": "Pmn2_1", "property": "piezoelectric response", "method": {"name": "r²SCAN, from the Berry phases and stresses of strained cells, the Born charges and the vibrations at Γ, at 0 K", "program": "dft", "known_error": "In our tests of r²SCAN on three crystals like wurtzite, d₃₃ was 2 to 20% from the measured one, and a soft crystal's coefficients, or those whose electrons' and atoms' parts largely cancel, can be much further off."}, "notes": ["The coefficients are the independent ones of one domain, in Voigt's notation, with x along a and y in the plane of a and b. e is for a held strain, and d for a free crystal. Both change sign in the inverted crystal.", "The remaining notes are on the crystal's structure and ground state.", "The gap in r²SCAN is typically 20 to 30% too narrow, by our tests."], "values": {"largest_longitudinal_e_C_per_m2": 0.43, "largest_longitudinal_d_pC_per_N": 6.2, "largest_shear_d_pC_per_N": 9.1, "size_of_hydrostatic_d_pC_per_N": 0.2, "largest_longitudinal_g_mV_m_per_N": 85.7, "largest_thickness_coupling_k2_percent": 2.3, "largest_shear_thickness_coupling_k2_percent": 3.7, "largest_clamped_film_e31f_C_per_m2": 0.4, "largest_harvesting_figure_GPa": 2.3, "e_C_per_m2": {"e15": 0.15, "e24": 0.16, "e31": 0.18, "e32": 0.22, "e33": -0.43}, "d_pC_per_N": {"d15": 6.1, "d24": 6.8, "d31": 2.4, "d32": 3.6, "d33": -6.2}, "elastic_constants_GPa": {"C11": 106, "C12": 53.2, "C13": 43.6, "C22": 107, "C23": 46.8, "C33": 113, "C44": 23.6, "C55": 24.1, "C66": 24.2}}, "structure": {"cell": {"a": 3.906, "b": 6.812, "c": 6.344}, "sites": [["Mg", "2a", 0, 0.0871, 0], ["Zn", "2a", 0, 0.4197, 0.4992], ["S", "2a", 0, 0.0943, 0.6158], ["S", "2a", 0, 0.427, 0.1282]], "relaxed_in": "r²SCAN", "starting_structure": "a calculated one from the Alexandria database"}, "ground_state": {"method": "r²SCAN", "program": "dft", "energy_above_hull_meV_per_atom": 26, "magnetic_order": "none"}, "notes_on_the_results": {"notes": ["The longitudinal e is largest in size along c, at −0.43 C/m². Of that, +0.55 comes from the electrons with the atoms held, and −0.98 from the atoms' shifts.", "A plate's most nearly longitudinal thickness vibration has a coupling k² of up to 2.3%, with the plate's normal along c. Along it, the static permittivity with the cell held is 7.8, and the stiffness against stretching is 113 GPa. A shear thickness vibration's k² is up to 3.7%, with the normal along (x, y, z) = (0.00, 0.54, 0.84). Its motion is along (x, y, z) = (0.00, 0.88, −0.48), with an e of 0.28 C/m² in size and a stiffness at zero field of 30.0 GPa. The static permittivity along that normal is 7.6.", "In a film that its substrate holds in the plane, the transverse coefficient e₃₁,f, which is the charge on its faces for a stretch in the plane, is up to 0.40 C/m² in size, with the film's normal along c. With that normal, e₃₁,f is +0.40 C/m² for a stretch along (x, y, z) = (0.00, 1.00, 0.00), against +0.34 for one across that. Of the +0.40, −0.50 comes from the electrons with the atoms held, and +0.90 from the atoms' shifts. The harvesting figure e₃₁,f²/ε is up to 2.3 GPa, with the normal along c, where the film's relative permittivity is 7.9.", "In size, the largest longitudinal d is 6.2 pC/N, along c. The largest voltage coefficient g of a plate with electrodes on its faces, which is d over the free crystal's permittivity, both along its normal, is 85.7 mV m/N, along c. The largest shear coefficient of any cut is 9.1 pC/N in size, with the field along (x, y, z) = (0.00, 0.52, 0.86), and the shear in a plane that contains the field. The hydrostatic coefficient, which is the polarisation that an equal pressure on all sides gives, is 0.2 pC/N in size. For a field along the polar axis, in whichever sense gives the larger result, the least of the three principal strain coefficients is −3.6 pC/N."]}, "run_times": {"this_property": ["r²SCAN DFPT Γ-point phonons, permittivity and Born charges with their ground state (8 atoms, 54 k-points, further k-points of its own for the field's response): 20 s on 16 vCPUs (AMD EPYC).", "r²SCAN single point with Berry-phase polarisation, 7 runs (8 atoms, 112 k-points): 9 to 15 s each on 4 vCPUs (AMD EPYC), summing to 88 s.", "Together these used 11 vCPU-minutes."]}}